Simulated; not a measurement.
{"formula": "Sc(SeO3)(OH)", "space_group": "P-1", "property": "spin–orbit splittings at the band edges", "method": {"name": "r²SCAN with spin–orbit coupling", "program": "dft", "known_error": "In our tests on 11 semiconductors with no atom heavier than tellurium, r²SCAN's split-off energies were typically 5% under the measured ones (in Carrier and Wei, arXiv:cond-mat/0403409), while its gaps are usually too narrow, and its spin splittings have had only one test against measurement (Sakano et al., arXiv:1205.3005)."}, "notes": ["The bands, and so the gap, were made self-consistent with spin–orbit coupling, with no atom moved.", "The crystal has an inversion, which with time reversal keeps every level twofold, so no band's spins are split.", "The remaining notes are on the crystal's structure and ground state.", "The gap in r²SCAN is typically 20 to 30% too narrow, by our tests."], "values": {"r²SCAN_gap_without_the_coupling_eV": 4.52, "r²SCAN_gap_with_the_coupling_eV": 4.52, "valence_top_at": "Γ", "conduction_bottom_at": "Γ", "valence_spin_splitting_meV": 0, "valence_spin_splitting_coefficient_α_eV_Å": 0, "conduction_spin_splitting_meV": 0, "conduction_spin_splitting_coefficient_α_eV_Å": 0}, "structure": {"cell": {"a": 5.682, "b": 7.932, "c": 8.065, "alpha": 88.14, "beta": 79.24, "gamma": 82.07}, "sites": [["Sc", "2i", 0.0961, 0.0185, 0.1878], ["Sc", "2i", 0.3124, 0.6858, 0.4821], ["H", "2i", 0.1499, 0.2277, 0.4013], ["H", "2i", 0.4889, 0.0905, 0.7145], ["Se", "2i", 0.0967, 0.3687, 0.7667], ["Se", "2i", 0.44, 0.7312, 0.876], ["O", "2i", 0.0006, 0.2024, 0.3715], ["O", "2i", 0.1451, 0.5596, 0.3203], ["O", "2i", 0.1433, 0.1595, 0.7164], ["O", "2i", 0.175, 0.8662, 0.9562], ["O", "2i", 0.3306, 0.4426, 0.6234], ["O", "2i", 0.3499, 0.8758, 0.3046], ["O", "2i", 0.348, 0.1716, 0.0624], ["O", "2i", 0.4717, 0.7825, 0.6688]], "relaxed_in": "r²SCAN", "starting_structure": "a guess, made by putting other elements into another crystal's structure, and relaxing or resizing it with learned potentials"}, "ground_state": {"method": "r²SCAN", "program": "dft", "energy_above_hull_meV_per_atom": 0, "magnetic_order": "none"}, "notes_on_the_results": {"notes": ["Without the coupling, neither edge is a threefold level that lies clear of the other bands, so no split-off energy is given."]}, "run_times": {"this_property": ["r²SCAN+SOC single point with band energies (28 atoms, 32 k-points, with a search for the band edges over many further k-points): 48 s on 16 vCPUs (Intel Xeon)."]}}